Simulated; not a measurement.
{"formula": "Y2Pt2O7", "space_group": "Fd-3m", "property": "infrared spectrum", "method": {"name": "r²SCAN, from the harmonic vibrations at Γ and the Born charges", "program": "dft", "known_error": "In our tests of r²SCAN on 200 measured infrared and Raman lines of 41 crystals, half of the frequencies were within 1.6% and nine in ten within 7%, soft ones worst, but no intensity was compared with a measurement."}, "notes": ["By symmetry, the optical modes are A1g + Eg + 4T2g, seen in Raman spectra alone; 7T1u, seen in infrared spectra alone; and 3A2u + 3Eu + 2T1g + 4T2u, seen in neither.", "Only a few kinds of bond are examined in naming a mode's motion, so it may also stretch others.", "The lines are at their harmonic, transverse frequencies. Stability away from Γ wasn't calculated. Intensities are areas, averaged over directions and for a mole of the formula as it's written. A relative one has the largest as 100, and is null where symmetry forbids the line. Only the main shares of the kinetic energy are given.", "The values leave out spin–orbit coupling.", "The remaining notes are on the crystal's structure and ground state.", "In our tests on compounds of Rh, Ir, Pd, Pt or Au with oxygen or a halogen, the gap in r²SCAN was typically 30 to 50% narrower than HSE06's, which may itself be too wide."], "structure": {"origin_choice": 2, "cell": {"a": 10.185}, "sites": [["Y", "16c", 0, 0, 0], ["Pt", "16d", 0.5, 0.5, 0.5], ["O", "8a", 0.125, 0.125, 0.125], ["O", "48f", 0.4102, 0.125, 0.125]], "relaxed_in": "r²SCAN", "starting_structure": "a calculated one from the Materials Project"}, "values": {"infrared_active_lines": 7, "strongest_line_cm-1": 618, "its_intensity_km_per_mol": 3119, "total_intensity_km_per_mol": 6635, "highest_polar_longitudinal_frequency_cm-1": 682, "lines": [{"frequency_cm-1": 106, "symmetry": "T2u", "relative_intensity": null, "raman_active": false, "kinetic_energy": "Y 95%"}, {"frequency_cm-1": 128, "symmetry": "Eu", "relative_intensity": null, "raman_active": false, "kinetic_energy": "Y 54%, Pt 40%"}, {"frequency_cm-1": 130, "symmetry": "T1u", "relative_intensity": 18, "raman_active": false, "kinetic_energy": "Y 53%, Pt 41%"}, {"frequency_cm-1": 175, "symmetry": "T2u", "relative_intensity": null, "raman_active": false, "kinetic_energy": "Pt 89%"}, {"frequency_cm-1": 179, "symmetry": "T1u", "relative_intensity": 1, "raman_active": false, "kinetic_energy": "Y 55%, Pt 39%"}, {"frequency_cm-1": 224, "symmetry": "Eu", "relative_intensity": null, "raman_active": false, "kinetic_energy": "Pt 47%, Y 46%"}, {"frequency_cm-1": 226, "symmetry": "T1u", "relative_intensity": 5, "raman_active": false, "kinetic_energy": "Y 53%, Pt 38%"}, {"frequency_cm-1": 230, "symmetry": "A2u", "relative_intensity": null, "raman_active": false, "kinetic_energy": "Pt 94%"}, {"frequency_cm-1": 266, "symmetry": "T1g", "relative_intensity": null, "raman_active": false, "kinetic_energy": "O 100%"}, {"frequency_cm-1": 334, "symmetry": "T1u", "relative_intensity": 13, "raman_active": false, "kinetic_energy": "O 91%"}, {"frequency_cm-1": 342, "symmetry": "A2u", "relative_intensity": null, "raman_active": false, "kinetic_energy": "Y 96%"}, {"frequency_cm-1": 346, "symmetry": "T2g", "relative_intensity": null, "raman_active": true, "kinetic_energy": "O 100%"}, {"frequency_cm-1": 382, "symmetry": "T2u", "relative_intensity": null, "raman_active": false, "kinetic_energy": "O 96%"}, {"frequency_cm-1": 424, "symmetry": "T1u", "relative_intensity": 63, "raman_active": false, "kinetic_energy": "O 88%"}, {"frequency_cm-1": 455, "symmetry": "T2g", "relative_intensity": null, "raman_active": true, "kinetic_energy": "O 100%"}, {"frequency_cm-1": 461, "symmetry": "Eg", "relative_intensity": null, "raman_active": true, "kinetic_energy": "O 100%"}, {"frequency_cm-1": 520, "symmetry": "A2u", "relative_intensity": null, "raman_active": false, "kinetic_energy": "O 95%"}, {"frequency_cm-1": 521, "symmetry": "A1g", "relative_intensity": null, "raman_active": true, "kinetic_energy": "O 100%"}, {"frequency_cm-1": 560, "symmetry": "T1u", "relative_intensity": 13, "raman_active": false, "kinetic_energy": "O 91%"}, {"frequency_cm-1": 560, "symmetry": "T2g", "relative_intensity": null, "raman_active": true, "kinetic_energy": "O 100%"}, {"frequency_cm-1": 568, "symmetry": "Eu", "relative_intensity": null, "raman_active": false, "kinetic_energy": "O 87%", "motion": "stretches Pt–O"}, {"frequency_cm-1": 618, "symmetry": "T1u", "relative_intensity": 100, "raman_active": false, "kinetic_energy": "O 92%", "motion": "stretches Pt–O"}, {"frequency_cm-1": 646, "symmetry": "T2u", "relative_intensity": null, "raman_active": false, "kinetic_energy": "O 95%", "motion": "stretches Pt–O"}, {"frequency_cm-1": 653, "symmetry": "T1g", "relative_intensity": null, "raman_active": false, "kinetic_energy": "O 100%", "motion": "stretches Pt–O"}, {"frequency_cm-1": 689, "symmetry": "T2g", "relative_intensity": null, "raman_active": true, "kinetic_energy": "O 100%", "motion": "stretches Pt–O"}]}, "ground_state": {"method": "r²SCAN", "program": "dft", "energy_above_hull_meV_per_atom": 0, "magnetic_order": "none"}, "notes_on_the_results": {"notes": ["The Born charges, as means over directions and each element's atoms, are 3.94 for Y, 2.68 for Pt and −1.89 for O. A line's dipole needn't follow from the mean Born charges, since their principal values run from 0.84 to 3.60 for Pt and from −2.86 to −1.13 for O. A flat surface's strongest phonon polariton, at which the permittivity is −1, lies at 672 cm⁻¹."]}, "run_times": {"this_property": ["r²SCAN DFPT Γ-point phonons, permittivity and Born charges with their ground state (22 atoms, 4×4×4 k-mesh, further k-points of its own for the field's response): 51 s on 16 vCPUs (AMD EPYC)."]}}